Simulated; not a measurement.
{"material": "amorphous Al₈₀Ge₂₀ oxide", "nominal_atomic_percent": {"Al": 30.77, "Ge": 7.69, "O": 61.54}, "how_its_cells_were_made": "The learned potential PET-MAD-S 1.6 cooled 6 melts of about 98 atoms (starting temperature 3000 to 3600 K) at 67 to 79 K/ps, with its pressure corrected to DFT's, to 45% of their starting temperature, and then to 300 K in a few ps. VASP, in r²SCAN+rVV10 without spin, then relaxed each glass's atoms and volume at 0 K. Springs kept the hot anions from pairing. So fast a quench leaves more disorder than a real glass has, and the composition may really crystallise or unmix.", "cell": "Number 6 of 6. One cell's values scatter about the glass's.", "atoms_in_the_cell": {"Al": 30, "Ge": 7, "O": 59}, "structure": {"method": "A learned potential's quench, last relaxed in r²SCAN+rVV10 by our DFT code.", "cubic_cell_side_angstrom": 10.119, "positions_angstrom": {"Al": [[5.19, 9.01, 2.64], [8.26, 3.87, 7.72], [6.2, 2.53, 5.44], [0.4, 2.76, 5.91], [1.23, 0.09, 4.27], [1.11, 6.63, 9.81], [0.55, 2.57, 2.46], [8.55, 4.78, 0.29], [3.49, 5.78, 9.26], [9.91, 8.78, 2.18], [7.88, 0.4, 7.23], [6.03, 8.28, 5.8], [8.55, 7.5, 7.58], [4.8, 6.3, 4.15], [3.5, 1.5, 3.52], [3.8, 0.45, 6.04], [2.58, 9.06, 10.02], [9.17, 5.61, 5.32], [5.69, 4.55, 10.08], [1.01, 0.54, 7.44], [5.15, 9.41, 8.38], [6.6, 2.1, 8.99], [0.99, 3.5, 8.99], [6.05, 5.43, 7.07], [3.12, 4.46, 2.07], [9.89, 9.18, 9.49], [7.37, 7.25, 3.19], [7.11, 4.61, 2.99], [8.34, 1.18, 1.14], [0.11, 5.6, 2.32]], "Ge": [[8.59, 1.21, 4.12], [3.43, 1.74, 8.99], [2.0, 5.08, 4.89], [5.88, 2.19, 2.22], [1.13, 7.52, 6.75], [6.88, 7.62, 0.09], [2.62, 7.82, 2.53]], "O": [[6.32, 0.51, 8.14], [3.94, 0.05, 9.45], [4.08, 5.07, 0.68], [3.53, 8.88, 1.47], [8.66, 4.61, 2.13], [3.0, 0.1, 4.56], [2.25, 6.27, 6.19], [9.63, 2.62, 4.02], [1.29, 8.62, 3.31], [9.5, 4.19, 8.99], [4.66, 1.77, 5.23], [6.7, 1.43, 0.53], [7.79, 5.8, 4.33], [9.35, 4.11, 6.23], [8.32, 8.07, 9.31], [9.62, 7.17, 6.07], [4.98, 5.36, 8.46], [1.93, 3.45, 5.35], [0.73, 2.39, 7.65], [7.14, 3.84, 9.28], [2.78, 7.4, 9.34], [0.51, 0.98, 5.67], [7.73, 5.9, 7.44], [9.43, 9.89, 7.86], [1.71, 9.09, 6.53], [9.63, 2.29, 1.1], [0.3, 7.39, 8.34], [1.72, 1.37, 3.0], [6.49, 3.8, 6.59], [9.04, 7.33, 2.6], [0.46, 5.6, 4.16], [4.97, 0.66, 2.71], [1.37, 10.01, 9.13], [6.47, 3.17, 3.84], [9.11, 9.77, 0.9], [9.56, 9.96, 3.64], [7.51, 1.17, 5.53], [4.02, 2.89, 2.5], [7.44, 8.67, 6.75], [0.92, 8.29, 0.69], [1.88, 5.1, 9.05], [6.56, 8.32, 1.68], [3.46, 5.18, 3.88], [6.39, 8.51, 4.1], [1.38, 4.08, 2.25], [7.02, 5.91, 0.33], [5.57, 7.94, 9.15], [7.53, 1.21, 2.73], [2.23, 2.55, 9.89], [6.27, 3.78, 1.52], [5.42, 6.56, 5.8], [4.05, 7.81, 3.6], [2.06, 6.3, 1.95], [9.95, 5.9, 0.59], [4.89, 2.7, 9.11], [5.97, 6.03, 2.9], [8.07, 2.08, 7.89], [4.74, 9.19, 6.63], [2.95, 1.2, 7.36]]}}, "density": {"method": "The volume that VASP's r²SCAN+rVV10 gave after the learned potential's quench.", "known_error": "It was 4% from the measured density (root mean square) in 45 oxide glasses and dense films.", "g_per_cm3": 3.63}, "thermal_conductivity": {"method": "Calculated by the harmonic theory of Allen and Feldman, in r²SCAN+rVV10 without spin, by our plane-wave PAW DFT code. That relaxed the cell's atoms again at its volume, to 0.003 eV/Å, and found its force constants by perturbation theory, at 500 eV and Γ. They were interpolated to 4×4×4 wavevectors, with the long-ranged forces of the Born charges. A mode's diffusivity sums its couplings to the others by the heat flux, and we gave that sum's delta function a Gaussian's standard deviation of 1.5 meV, which is four spacings of the lower half of the modes. The modes have Bose–Einstein statistics, and the structure is frozen at every temperature. Anharmonicity, the long free paths of sound waves, any electrons' heat and a film's interfaces are left out.", "known_error": "It usually reads low, and it failed its check on films. For about 55 bulk oxide glasses at room temperature, it gave a median 0.8 of the measured value, and 0.65 to 1.1 for eight in ten. About a quarter of those were measured as diffusivities, which we multiplied by our own heat capacities. For 19 oxide and nitride films the median was 0.8 too, but that range was 0.5 to 1.6, and it predicted the changes between one laboratory's films no better than assuming none. In–Zn and In–Ga–Zn oxides read 0.45 to 0.75, and no oxide of Hf or Zr could be checked. Other temperatures are nearly unchecked, and the cold values can be much lower still, as Si₃N₄'s was at 100 K.", "at_300_k_w_per_m_k": 1.33, "along_x_y_and_z_at_300_k_w_per_m_k": [1.39, 1.35, 1.24], "by_temperature_w_per_m_k": {"100 K": 0.512, "150 K": 0.807, "200 K": 1.03, "250 K": 1.2, "300 K": 1.33, "400 K": 1.49, "500 K": 1.58, "600 K": 1.64}}, "dielectric_response": {"method": "Perturbation theory in r²SCAN+rVV10 by our DFT code, on a shifted 2×2×2 mesh, with the ions' part from the harmonic modes at Γ. One soft mode can dominate that part in a cell.", "known_error": "These weren't themselves checked against measurements. In 356 oxide cells both constants were a median 2% above those of a method in VASP, whose static constant erred by about 25% against measured oxides. That one was 1.6 to 1.8 times too high for five of nine films with much La or Zr, and only 0.4 to 0.6 of the four highest measured constants, those of Nb₂O₅, SrTa₂O₆, LaLuO₃ and a bismuth borate.", "electronic_dielectric_constant": 2.96, "static_dielectric_constant": 8.61, "mean_born_charges_e": {"Al": 2.84, "Ge": 3.34, "O": -1.84}}, "run_times": ["r²SCAN+rVV10 relaxation, perturbation theory with a field and Allen–Feldman sums in our DFT code (96 atoms): 333 s on 16 vCPUs (AMD EPYC)."]}